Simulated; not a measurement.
{"formula": "Sc3Ag2", "space_group": "I4/mmm", "property": "magnetic moments under pressure", "method": {"name": "r²SCAN, from cells of slightly less and more volume with the shape and atoms relaxed, at 0 K", "program": "dft", "known_error": "In our tests of r²SCAN on three strongly magnetic metals, the net moment's fall with pressure was within 12% of the measured one in two of them, but three times too small in YFe₂, and in 29 crystals whose d ln m/d ln V was 1 or more, another meta-GGA found no magnetic order in half, and typically differed by a factor of two in the rest."}, "notes": ["The remaining notes are on the crystal's structure and ground state.", "r²SCAN can give a metal moments that are too large, or that the real one lacks, and can choose the wrong order."], "structure": {"cell": {"a": 3.388, "c": 18.264}, "sites": [["Sc", "2a", 0, 0, 0], ["Sc", "4e", 0, 0, 0.1898], ["Ag", "4e", 0, 0, 0.4032]], "relaxed_in": "r²SCAN", "starting_structure": "a calculated one from the Alexandria database"}, "values": {"log_moment_slope_with_log_volume": -0.45, "hydrostatic_bulk_modulus_GPa": 77.7}, "ground_state": {"method": "r²SCAN", "program": "dft", "energy_above_hull_meV_per_atom": 19, "magnetic_order": "antiferromagnetic"}, "notes_on_the_results": {"notes": ["With 2% less and more volume (steps of 0.02 in ln V), and the shape and atoms relaxed, in the same magnetic order, the pressure changes by +1.62 and −1.49 GPa, which is a bulk modulus of 77.7 GPa. Each 1% of volume changes a by 0.33% and c by 0.34%.", "The integral of the spin density's size, which is 0.32 μB per atom, changes by +0.88% when squeezed and by −0.90% when stretched, so d ln m/d ln V is −0.45."]}, "run_times": {"this_property": ["r²SCAN relaxation in a fixed cell, 5 runs (10 atoms, 484 k-points, spin-polarised): from 20 s (1 step) to 50 s (4 steps) on 16 vCPUs (AMD EPYC), summing to 2.4 min."]}}